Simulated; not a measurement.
{"formula": "Sc2O3", "space_group": "Ia-3", "property": "the band gap in LAK, TASK, mTASK or HLE17, semilocal stand-ins for a hybrid", "method": {"name": "a meta-GGA made for gaps, starting from the crystal as relaxed in r²SCAN", "program": "VASP 6.6.1", "settings": {"functional": "TASK"}, "run_in": "TASK", "in_general": "Each meta-GGA is self-consistent on the ground state's structure and magnetic order, without spin–orbit coupling. In our tests against measured gaps, mean errors for s–p semiconductors and wide-gap insulators were: TASK +0.1 and −0.5 eV, mTASK +0.4 and +0.5, LAK −0.2 and −2.4, HLE17 −0.3 and −1.7, and r²SCAN −0.6 and −2.5. All were low for oxides with empty d shells, and TASK averaged −0.7 in oxides and fluorides. VASP gives the levels, and our own scripts find the band edges. Any check in GPAW calls Libxc through a wrapper of our own for LAK and HLE17, and makes some of its PAW files afresh."}, "values": {"band_gap_in_TASK_in_eV": 5.14, "excess_of_the_least_direct_gap_over_the_band_gap_in_TASK_in_eV": 0}, "structure": {"cell": {"a": 9.836}, "sites": [["Sc", "8a", 0, 0, 0], ["Sc", "24d", 0.2859, 0, 0.25], ["O", "48e", 0.0955, 0.1415, 0.6311]], "relaxed_in": "r²SCAN", "starting_structure": "a measured one from the Crystallography Open Database"}, "notes_on_the_results": {"notes": ["Band gap in TASK, by VASP, on the structure that r²SCAN gave: 5.14 eV, direct, at Γ.", "Band gap in r²SCAN itself, by our DFT code in the ground state: 4.44 eV, direct, at Γ."]}, "run_times": {"this_calculation": ["VASP, TASK ground state and band-edge search (40 atoms, 3×3×3 k-mesh): 19 min on 16 vCPUs (AMD EPYC)."]}}